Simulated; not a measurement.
{"formula": "Sr2CaMgSe4", "space_group": "P2/m", "property": "lattice thermal conductivity", "of": {"temperature_K": 300}, "method": {"name": "the phonons' Boltzmann equation with three-phonon, four-phonon and isotope scattering, and wave-like tunnelling between branches, on forces from r²SCAN+rVV10", "program": "The DFT code, phono3py 4.13 and FourPhonon 1.3, with our own scripts for the force constants", "known_error": "In our test of r²SCAN near 300 K on 44 crystals that are bonded in three dimensions, it lay typically 13% above single crystals' measured values and 50% above polycrystals', and one in ten was off by a factor of 2."}, "notes": ["Sr and Ca are ordered here on sites with like surroundings, over which a real sample may mix them at random. The conductivity is the ordered model's. Scattering by disorder is left out, so the disordered alloy's may be several times lower, above all where it mixes unlike masses.", "The conductivity is a mean over directions, for the perfect lattice as it is at 0 K, whether or not that survives to this temperature.", "The force constants were fitted to the forces in 178 randomly displaced supercells, with Born charges found by perturbation theory with r²SCAN.", "The strongest bonds set the cubic forces' share, which says little of a loosely held atom.", "The carriers' medians are weighted by the heat that each mode carries, and that of the free path needn't be the product of the other two. These medians follow whichever modes still carry the heat, so more scattering can raise them.", "Branches are counted from the lowest at each wavevector.", "The phonons' mesh has 1,377 wavevectors, and a listed mode's share of the heat is that of all its equivalent wavevectors together. The modes nearest Γ also stand for the longer waves that the mesh misses, so their shares, and those of the lowest frequencies, depend on the mesh. The four-phonon rates are sampled at random, so the lifetime and share of a mode that is scattered mostly that way can be far off.", "Tunnelling between branches is in the conductivity, and is left out of the shares of the heat and of the medians.", "An element's sites are numbered in the order in which the structure lists them.", "Wavevectors q are in the reciprocal axes of the conventional cell.", "The remaining notes are on the crystal's structure and ground state.", "The gap in r²SCAN+rVV10 is typically 20 to 30% too narrow, by our tests."], "values": {"conductivity_W_per_m_K": 2.9, "conductivity_by_axis_W_per_m_K": {"a": 3.1, "b": 2.9, "c": 2.8}, "isotopically_pure_conductivity_W_per_m_K": 3.0, "conductivity_in_100_nm_grains_W_per_m_K": 2.1, "conductivity_by_axis_within_one_100_nm_grain_W_per_m_K": {"a": 2.1, "b": 2.1, "c": 2.0}, "frequency_below_which_heat_is_carried_in_100_nm_grains_cm-1": {"50%": 71, "90%": 147}, "percent_of_heat_by_the_lowest_three_branches_in_100_nm_grains": 57, "lattice_thermal_diffusivity_mm2_per_s": 2.0, "isochoric_heat_capacity_MJ_per_m3_K": 1.5, "heat_carriers": {"median_free_path_nm": 21, "median_speed_km_per_s": 2.2, "median_lifetime_ps": 9.2, "percent_of_heat_capacity_that_carries_half_the_heat": 1.5}, "frequency_below_which_heat_is_carried_cm-1": {"50%": 52, "90%": 127}, "percent_of_heat_by_frequency_cm-1": {"0 to 20": 15, "20 to 40": 23, "40 to 60": 18, "60 to 80": 14, "80 to 100": 11, "100 to 120": 7, "120 to 140": 4, "140 to 160": 3, "over 160": 5}, "percent_of_heat_by_branch": {"1": 36, "2": 16, "3": 17, "4": 5, "5": 4, "6": 3, "7 to 24": 18}, "modes_that_carry_the_most_heat": [{"branch": 1, "at": "q = (0, 1/17, 0)", "equivalent_wavevectors": 2, "frequency_cm-1": 12, "speed_km_per_s": 2.5, "lifetime_ps": 430, "percent_of_heat": 4.6}, {"branch": 2, "at": "q = (1/9, 0, −1/9)", "equivalent_wavevectors": 2, "frequency_cm-1": 16, "speed_km_per_s": 2.4, "lifetime_ps": 260, "percent_of_heat": 3.2}, {"branch": 1, "at": "q = (1/9, 0, −1/9)", "equivalent_wavevectors": 2, "frequency_cm-1": 15, "speed_km_per_s": 2.4, "lifetime_ps": 250, "percent_of_heat": 2.9}, {"branch": 3, "at": "q = (1/9, 0, 0)", "equivalent_wavevectors": 2, "frequency_cm-1": 25, "speed_km_per_s": 4.5, "lifetime_ps": 53, "percent_of_heat": 2.2}, {"branch": 3, "at": "q = (0, 0, 1/9)", "equivalent_wavevectors": 2, "frequency_cm-1": 24, "speed_km_per_s": 4.5, "lifetime_ps": 49, "percent_of_heat": 2.0}, {"branch": 1, "at": "q = (1/9, 1/17, 0)", "equivalent_wavevectors": 4, "frequency_cm-1": 18, "speed_km_per_s": 2.5, "lifetime_ps": 92, "percent_of_heat": 1.9}, {"branch": 1, "at": "q = (0, 1/17, 1/9)", "equivalent_wavevectors": 4, "frequency_cm-1": 18, "speed_km_per_s": 2.5, "lifetime_ps": 84, "percent_of_heat": 1.6}, {"branch": 1, "at": "q = (1/9, 1/17, 1/9)", "equivalent_wavevectors": 4, "frequency_cm-1": 24, "speed_km_per_s": 2.4, "lifetime_ps": 97, "percent_of_heat": 1.5}], "heat_capacity_weighted_anharmonic_linewidth_percent_of_frequency": 2.8, "cubic_forces_at_classical_thermal_displacements_percent_of_harmonic": 18, "four_phonon_percent_of_heat_carrying_phonons_scattering": 15, "tunnelling_percent_of_conductivity": 9}, "structure": {"cell": {"a": 7.32, "b": 4.219, "c": 7.316, "beta": 109.53}, "sites": [["Sr", "1a", 0, 0, 0], ["Sr", "1f", 0, 0.5, 0.5], ["Ca", "1e", 0.5, 0.5, 0], ["Mg", "1g", 0.5, 0, 0.5], ["Se", "2m", 0.2692, 0, 0.7489], ["Se", "2n", 0.2759, 0.5, 0.2671]], "relaxed_in": "r²SCAN+rVV10", "starting_structure": "a calculated one from the Alexandria database"}, "ground_state": {"method": "r²SCAN+rVV10", "program": "dft", "energy_above_hull_meV_per_atom": 49, "magnetic_order": "none"}, "notes_on_the_results": {"notes": ["The conductivity would be 22% higher without four-phonon scattering, and unchanged in the relaxation-time approximation.", "Our own correction for the longest sound waves, which phono3py's mesh samples poorly, gives 9% of the conductivity.", "The grains' walls are taken to scatter every phonon. The conductivity in grains includes 0.26 W/(m K) of tunnelling, which was calculated again with the walls' scattering added to the modes' widths. The values by axis within one grain include tunnelling.", "Tunnelling isn't calculated again for the mean values without four-phonon scattering and with one isotope of each element, but is held at 0.26 W/(m K).", "By the fitted force constants, the lowest optical mode at Γ is 72 cm⁻¹, with 49% of its kinetic energy on Se (27% on Se2 and 23% on Se1) and 44% on Sr (23% on Sr1 and 22% on Sr2); and the lowest mode of the waves that double the cell, at q = (1/2, 0, 0), is 54 cm⁻¹, moving the atoms mostly along b, with 54% of its kinetic energy on Se (50% on Se2) and 46% on Sr (40% on Sr1). A mode can be low because its atoms are heavy, so these shares needn't show which atom is held most loosely.", "A separate calculation of its harmonic spectrum, by frozen waves, found no imaginary mode at its own wavevectors."]}, "run_times": {"this_property": ["Drawing of randomly displaced supercells: 2 s on 4 vCPUs (Intel Xeon).", "r²SCAN+rVV10 single point, 132 runs: from 8 s (32 atoms, 2×2×2 k-mesh) to 22 s (40 atoms, 8 k-points) on 16 vCPUs (AMD EPYC), summing to 26 min.", "r²SCAN+rVV10 single point, 50 runs: from 8 s (24 atoms, 2×2×2 k-mesh) to 22 s (24 atoms, 12 k-points) on 4 vCPUs (AMD EPYC), summing to 11 min.", "r²SCAN DFPT permittivity and Born charges with their ground state (8 atoms, 80 k-points, further k-points of its own for the field's response): 40 s on 16 vCPUs (AMD EPYC).", "phono3py and FourPhonon, phonon Boltzmann transport with three-phonon scattering and randomly sampled four-phonon processes, after a fit of force constants to given forces (8 atoms, 1,377 three-phonon q-points): 5.3 min on 16 vCPUs (AMD EPYC).", "Together these used 9.3 vCPU-hours."]}}